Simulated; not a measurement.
{"formula": "La3SbSe2", "space_group": "P-3m1", "property": "electric field gradients and quadrupole couplings", "method": {"name": "r²SCAN+rVV10", "program": "dft", "known_error": "In our tests on 74 crystals, 83 quadrupole couplings of various elements lay typically 10% from the measured ones, and within 25% four times in five, though small ones can be far off."}, "notes": ["The gradients are for atoms at rest. Vzz is the tensor's principal value of largest size. A coupling is the size of eQVzz/h, for the isotope's tabulated quadrupole moment Q (Stone, IAEA, INDC(NDS)-0833, 2021). A site's number counts its element's sites in the structure's order.", "Spin–orbit coupling is left out, which can move the gradients at and beside Sb. In our tests it moved some heavy elements' by next to nothing, and Bi's in Bi₂Se₃ by over half."], "caution": "Some of these results are doubtful; see the notes after them.", "structure": {"cell": {"a": 4.418, "c": 10.741}, "sites": [["La", "1a", 0, 0, 0], ["La", "2d", "1/3", "2/3", 0.3215], ["Sb", "1b", 0, 0, 0.5], ["Se", "2d", "1/3", "2/3", 0.841]], "relaxed_in": "r²SCAN+rVV10", "starting_structure": "a calculated one from the Open Quantum Materials Database"}, "values": {"sites": {"La1": {"Vzz_1e21_V_per_m2": 1.8, "asymmetry": 0.0, "isotope": "139La", "quadrupole_coupling_size_MHz": 8.96, "highest_NQR_line_MHz": 1.92}, "La2": {"Vzz_1e21_V_per_m2": 0.49, "asymmetry": 0.0, "isotope": "139La", "quadrupole_coupling_size_MHz": 2.46, "highest_NQR_line_MHz": 0.527}, "Sb": {"Vzz_1e21_V_per_m2": 1.53, "asymmetry": 0.0, "Vzz_axis": "along c", "isotope": "121Sb", "quadrupole_coupling_size_MHz": 20.1, "highest_NQR_line_MHz": 6.03}, "Se": {"Vzz_1e21_V_per_m2": -1.28, "asymmetry": 0.0}}}, "ground_state": {"method": "r²SCAN+rVV10", "program": "dft", "energy_above_hull_meV_per_atom": 8, "magnetic_order": "none"}, "notes_on_the_results": {"notes": ["By Löwdin's projections, Sb's p orbital along the axis of Vzz holds 1.29 electrons, and the two across it 1.29 each on average. These counts move charge from anions to cations, so they compare only between sites with like neighbours, and to about 0.03 electron. In our tests an imbalance of under 0.2 electron followed the gradient poorly.", "At La1, La2 and Se, a coarser mesh of k-points may change the gradient by up to a quarter, or by 0.04 × 10²¹ V/m² where it is small."]}, "run_times": {"this_property": ["r²SCAN+rVV10 single point with electric field gradients, 2 runs (6 atoms): 10 s (1,125 k-points) and 19 s (2,888 k-points) on 16 vCPUs (AMD EPYC).", "r²SCAN+rVV10 single point (6 atoms, 605 k-points): 28 s on 4 vCPUs (AMD EPYC).", "Together these used 9.6 vCPU-minutes."]}}